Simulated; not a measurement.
{"formula": "CsYSnTe3", "space_group": "P2_1/m", "property": "Mössbauer parameters", "of": {"nucleus": "119Sn"}, "method": {"name": "r²SCAN+rVV10", "program": "dft", "known_error": "In our tests its isomer shifts missed 27 measured ones by 0.12 mm/s on average, and its splittings were typically a quarter off, and too large for tin(II)."}, "notes": ["The parameters are for atoms at rest. Velocities are for the γ ray of 23.87 keV. The splitting has the sign of eQVzz, for the excited level's tabulated quadrupole moment Q of −132 mb (Stone, IAEA, INDC(NDS)-0833, 2021).", "The isomer shift is against CaSnO₃ or SnO₂, from the density at the nucleus by a straight line that is fitted to the measured shifts of 27 sites. How well it ranks similar crystals hasn't been tested.", "Spin–orbit coupling is left out, which can move the gradients at and beside Sn and Te. In our tests it moved some heavy elements' by next to nothing, and Bi's in Bi₂Se₃ by over half.", "The remaining notes are on the crystal's structure and ground state.", "Without spin–orbit coupling, a narrow gap in r²SCAN+rVV10 of a compound of Sb, Te, Hg or Tl can be too wide as well as too narrow.", "With spin–orbit coupling a gap in r²SCAN+rVV10 is usually too narrow, so it needn't be nearer the real one than the gap without."], "structure": {"cell": {"a": 9.72, "b": 4.41, "c": 12.057, "beta": 111.34}, "sites": [["Cs", "2e", 0.2224, 0.25, 0.2711], ["Y", "2e", 0.6296, 0.25, 0.1557], ["Sn", "2e", 0.1276, 0.25, 0.5539], ["Te", "2e", 0.1278, 0.25, 0.7891], ["Te", "2e", 0.6039, 0.25, 0.8965], ["Te", "2e", 0.6579, 0.25, 0.4233]], "relaxed_in": "r²SCAN+rVV10", "starting_structure": "a calculated one from the Alexandria database"}, "values": {"sites": {"Sn": {"isomer_shift_mm_per_s": 2.84, "quadrupole_splitting_mm_per_s": 0.78, "Vzz_1e21_V_per_m2": -9.13, "asymmetry": 0.41, "Vzz_axis": "at 33° to its shortest bond (to Te)"}}}, "ground_state": {"method": "r²SCAN+rVV10", "program": "dft", "energy_above_hull_meV_per_atom": 6, "magnetic_order": "none"}, "notes_on_the_results": {"notes": ["By Löwdin's projections, Sn's valence shell holds 1.65 s and 2.18 p electrons, of which the p orbital along the axis of Vzz holds 0.79 electrons, and the two across it 0.70 each on average. These counts move charge from anions to cations, so they compare only between sites with like neighbours, and to about 0.03 electron. In our tests an imbalance of under 0.2 electron followed the gradient poorly. In a few test crystals an s electron was worth about +3.6 mm/s of shift, and a p electron −0.4."]}, "run_times": {"this_property": ["r²SCAN+rVV10 single point with electric field gradients (12 atoms, 72 k-points): 12 s on 16 vCPUs (AMD EPYC).", "r²SCAN+rVV10 single point (12 atoms, 72 k-points): 13 s on 16 vCPUs (AMD EPYC).", "Together these used 6.7 vCPU-minutes."]}}